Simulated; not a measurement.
{"formula": "MnC6O6N2H6S2F6", "space_group": "P-1", "property": "a calculation that gave no result", "of": {"calculation": "the phonons' Boltzmann equation", "settings": {"functional": "r2SCAN+U", "temperature": 300, "grain": 100}}, "method": {"name": "the phonons' Boltzmann equation, for the crystal as relaxed in r²SCAN+U+rVV10 (U = 1.7 eV on Mn)", "program": "dft"}, "notes": ["The remaining notes are on the crystal's structure and ground state.", "In our tests on oxides of divalent Mn or Ni, the gap in r²SCAN with a U was mostly too narrow, by up to 1.8 eV.", "r²SCAN+U+rVV10 can choose the wrong magnetic order, or give one to a crystal that really has none."], "caution": "The crystal's structure or ground state is in some doubt; see the notes after the results.", "structure": {"cell": {"a": 5.145, "b": 8.052, "c": 8.823, "alpha": 77.67, "beta": 75.42, "gamma": 75.4}, "sites": [["Mn", "1a", 0, 0, 0], ["C", "2i", 0.0794, 0.2991, 0.1617], ["C", "2i", 0.2306, 0.4123, 0.1906], ["C", "2i", 0.4168, 0.7813, 0.4259], ["O", "2i", 0.2153, 0.8246, 0.1738], ["O", "2i", 0.3384, 0.3712, 0.8206], ["O", "2i", 0.3844, 0.0547, 0.8488], ["N", "2i", 0.0358, 0.7924, 0.8665], ["H", "2i", 0.1272, 0.4651, 0.2993], ["H", "2i", 0.2414, 0.5197, 0.0921], ["H", "2i", 0.4376, 0.3401, 0.2001], ["S", "2i", 0.4883, 0.7941, 0.2088], ["F", "2i", 0.2755, 0.932, 0.4694], ["F", "2i", 0.2726, 0.6584, 0.4963], ["F", "2i", 0.3458, 0.2608, 0.5255]], "relaxed_in": "r²SCAN+U+rVV10 (U = 1.7 eV on Mn)", "starting_structure": "a measured one from the Crystallography Open Database"}, "ground_state": {"method": "r²SCAN+U+rVV10", "program": "dft", "energy_above_hull_meV_per_atom": 286, "magnetic_order": "ferromagnetic", "kind_of_order_is_decided_in_this_method": false}, "notes_on_the_results": {"notes": ["The script that sets up and analyses its runs stopped with an error, which tells nothing about the crystal or the program.", "The remaining notes are on the crystal's structure and ground state.", "The crystal's relaxation moved far from the starting structure.", "Its volume ends 9% smaller and its cell's c ends 10% shorter than in the measured structure from which it began. The calculation leaves out thermal and zero-point expansion.", "The magnetic order is undecided, since the lowest states are too close to rank with confidence.", "The gap depends on the order: in r²SCAN+U+rVV10 and on the same k-points, another state, with opposed spins and no net moment, has a gap that is 0.16 eV wider."]}, "run_times": {"this_calculation": ["Drawing of randomly displaced supercells: 7 s on 4 vCPUs (AMD EPYC).", "PBEsol+U single point (29 atoms, 36 k-points, spin-polarised): 9 s on 16 vCPUs (AMD EPYC).", "r²SCAN+U+rVV10 single point, 146 runs (spin-polarised): from 7 s (87 atoms, 4 k-points) to 70 s (145 atoms, 4 k-points) on 16 vCPUs, summing to 67 min.", "PBEsol+U relaxation, 3 runs (29 atoms, spin-polarised): from 10 s (24 k-points, 2 steps) to 82 s (36 k-points, 22 steps) on 16 vCPUs (AMD EPYC), summing to 2.0 min.", "PBEsol+U single point with band energies, 3 runs (29 atoms, 96 k-points, spin-polarised): from 23 s (bands at 15 k-points) to 44 s (bands at 111 k-points) on 16 vCPUs (AMD EPYC), summing to 97 s.", "PBEsol+U DFPT permittivity and Born charges with their ground state (29 atoms, 24 k-points, further k-points of its own for the field's response, spin-polarised): 72 s on 16 vCPUs (Intel Xeon).", "Together these used 19 vCPU-hours."]}}